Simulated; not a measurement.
{"formula": "Y7PBr12", "space_group": "R-3", "property": "electric field gradients and quadrupole couplings", "method": {"name": "r²SCAN+rVV10", "program": "dft", "known_error": "In our tests on 74 crystals, 83 quadrupole couplings of various elements lay typically 10% from the measured ones, and within 25% four times in five, though small ones can be far off."}, "notes": ["The gradients are for atoms at rest. Vzz is the tensor's principal value of largest size. A coupling is the size of eQVzz/h, for the isotope's tabulated quadrupole moment Q (Stone, IAEA, INDC(NDS)-0833, 2021). A site's number counts its element's sites in the structure's order."], "caution": "Some of these results are doubtful; see the notes after them.", "values": {"sites": {"Y1": {"Vzz_1e21_V_per_m2": 0.35, "asymmetry": 0.0}, "Y2": {"Vzz_1e21_V_per_m2": -5.77, "asymmetry": 0.29}, "P": {"Vzz_1e21_V_per_m2": 0.28, "asymmetry": 0.0}, "Br1": {"Vzz_1e21_V_per_m2": -11.8, "asymmetry": 0.85, "Vzz_axis": "at 89° to its shortest bond (to Y)", "isotope": "79Br", "quadrupole_coupling_size_MHz": 88.4, "highest_NQR_line_MHz": 49.3}, "Br2": {"Vzz_1e21_V_per_m2": 3.06, "asymmetry": 0.26, "Vzz_axis": "towards a neighbouring Y", "isotope": "79Br", "quadrupole_coupling_size_MHz": 22.9, "highest_NQR_line_MHz": 11.6}}}, "structure": {"cell": {"a": 14.431, "c": 9.726}, "sites": [["Y", "3a", 0, 0, 0], ["Y", "18f", 0.0467, 0.1664, 0.3483], ["P", "3b", 0, 0, 0.5], ["Br", "18f", 0.0202, 0.5877, 0.1652], ["Br", "18f", 0.0515, 0.1837, 0.8401]], "relaxed_in": "r²SCAN+rVV10", "starting_structure": "a calculated one from the Alexandria database"}, "ground_state": {"method": "r²SCAN+rVV10", "program": "dft", "energy_above_hull_meV_per_atom": 3, "magnetic_order": "none"}, "notes_on_the_results": {"notes": ["By Löwdin's projections, Br1's p orbital along the axis of Vzz holds 1.88 electrons, and the two across it 1.77 each on average; Br2's p orbital along the axis of Vzz holds 1.77 electrons, and the two across it 1.79 each on average. These counts move charge from anions to cations, so they compare only between sites with like neighbours, and to about 0.03 electron. In our tests an imbalance of under 0.2 electron followed the gradient poorly.", "Where the asymmetry is near 1, Vzz's sign and axis say little.", "The remaining notes are on the crystal's structure and ground state.", "In r²SCAN+rVV10, a gap as narrow as this crystal's is often half the real one, or less."]}, "run_times": {"this_property": ["r²SCAN+rVV10 single point with electric field gradients (20 atoms, 176 k-points): 23 s on 16 vCPUs (Intel Xeon).", "r²SCAN+rVV10 single point (20 atoms, 176 k-points): 14 s on 16 vCPUs (AMD EPYC).", "Together these used 9.9 vCPU-minutes."]}}